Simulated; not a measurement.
{"formula": "Cu2CrTi3(PO4)6", "space_group": "R3", "property": "band gap", "method": {"name": "HSE06, without phonons or spin–orbit coupling", "program": "dft", "known_error": "In our tests HSE06 and r²SCAN disagreed on which magnets are half-metals, as on Co₂MnSi and Co₂FeSi, and we have no test of one spin's gap against measurement."}, "notes": ["HSE06 exaggerates a metal's splitting of the spins, and can make a half-metal of one that really has no such gap, or no moments.", "The calculation keeps the crystal's symmetry, so it could miss a gap that needs orbitals or charges to order, or atoms to pair.", "The remaining notes are on the crystal's structure and ground state.", "r²SCAN binds monovalent Cu in oxides too weakly against divalent Cu and the metal, by about 0.1 eV for each Cu atom in our test against measurement. So it makes Cu₂O unstable against CuO and Cu, though the real one is stable.", "r²SCAN+U can choose the wrong magnetic order, or give one to a crystal that really has none."], "caution": "The crystal's structure or ground state is in some doubt; see the notes after the results.", "structure": {"cell": {"a": 8.537, "c": 20.772}, "sites": [["Cu", "3a", 0, 0, -0.0003], ["Cu", "3a", 0, 0, 0.4999], ["Cr", "3a", 0, 0, 0.6393], ["Ti", "3a", 0, 0, 0.1419], ["Ti", "3a", 0, 0, 0.3572], ["Ti", "3a", 0, 0, 0.856], ["P", "9b", 0.0008, 0.2935, 0.2494], ["P", "9b", 0.0003, 0.7101, 0.7477], ["O", "9b", 0.0008, 0.19, 0.3096], ["O", "9b", 0.002, 0.813, 0.8087], ["O", "9b", 0.0062, 0.8092, 0.6873], ["O", "9b", 0.0207, 0.1851, 0.9208], ["O", "9b", 0.0261, 0.8381, 0.4203], ["O", "9b", 0.1481, 0.4749, 0.8563], ["O", "9b", 0.165, 0.681, 0.7461], ["O", "9b", 0.1703, 0.4794, 0.2429]], "relaxed_in": "r²SCAN+U (U = 1 eV on Cr and 1.4 eV on Ti)", "starting_structure": "a calculated one from the Alexandria database"}, "values": {"band_gap_eV": 0.0, "gap_of_one_spin_eV": 3.6, "sizes_of_the_largest_moments_within_atomic_spheres_μB": {"Cr": 2.42, "Cu": 0.53}}, "ground_state": {"method": "r²SCAN+U", "program": "dft", "energy_above_hull_meV_per_atom": 13, "band_gap_eV": 0.0, "magnetic_order": "ferrimagnetic", "kind_of_order_is_decided_in_this_method": false}, "notes_on_the_results": {"notes": ["It is a half-metal in HSE06: the minority spin has a gap of 3.60 eV, with the Fermi level about 2.1 eV above the gap's lower edge.", "In r²SCAN+U it is a half-metal too.", "The remaining notes are on the crystal's structure and ground state.", "The magnetic order is undecided, since the lowest states are too close to rank with confidence.", "A distortion to a lower symmetry strains the crystal by up to 1.4% and shifts atoms by up to 0.09 Å, which is averaged out in the structure that is given.", "The ground state's Fermi level lies less than 0.1 eV above a gap of about 0.4 eV, with 1 electron between them for every 36 atoms, and less than 0.1 eV below a gap of about 1.3 eV, with 1 hole between them for every 36 atoms.", "The crystal comes out as a metal with its U, which suits insulators: a U favours moments, and an order of charges or orbitals that would open a gap can be missed."]}, "run_times": {"this_property": ["HSE06 single point with band energies, 2 runs (36 atoms, 3×3×3 k-mesh, bands at 13 k-points, spin-polarised): 2.3 to 4.8 min each on 32 vCPUs (AMD EPYC).", "PBEsol+U single point, 2 runs (36 atoms, 8 k-points, spin-polarised): 29 to 31 s each on 4 vCPUs (AMD EPYC).", "PBEsol+U search for the lowest filling of the orbitals (36 atoms, 8 k-points, spin-polarised, light settings): 2.4 min on 4 vCPUs (AMD EPYC).", "Together these used 4.0 vCPU-hours."]}}